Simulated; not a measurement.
{"formula": "CaY4Cu5", "space_group": "P4/mmm", "property": "plasma frequency and Fermi velocity", "method": {"name": "r²SCAN", "program": "The DFT code and BoltzTraP2 26.3.1", "known_error": "In our tests on 28 metals, its plasma frequencies missed the measured ones by 13% in the median and were mostly too high, most of all in the magnets Fe and FeSn, at 1.7 and 2.6 times the measured."}, "notes": ["BoltzTraP2 interpolated the bands from 266 irreducible k-points. The sums over the Fermi surface are at 300 K, without spin–orbit coupling. The plasma frequency is Drude's, unscreened. All electrons are taken to have one mean free path λ, which isn't calculated. Correlations that make electrons heavier are left out."], "values": {"plasma_frequency_eV": 4.44, "rms_fermi_velocity_1e5_m_per_s": 5.23, "resistivity_times_mean_free_path_1e-16_ohm_m2": 13.5, "lowest_plasma_frequency_eV": 3.35, "highest_plasma_frequency_eV": 4.89, "resistivity_times_mean_free_path_along_best_axis_1e-16_ohm_m2": 11.3, "resistivity_times_mean_free_path_along_worst_axis_1e-16_ohm_m2": 22.2}, "structure": {"cell": {"a": 3.477, "c": 17.415}, "sites": [["Ca", "1a", 0, 0, 0], ["Y", "2g", 0, 0, 0.2024], ["Y", "2g", 0, 0, 0.4009], ["Cu", "1d", 0.5, 0.5, 0.5], ["Cu", "2h", 0.5, 0.5, 0.1122], ["Cu", "2h", 0.5, 0.5, 0.3009]], "relaxed_in": "r²SCAN", "starting_structure": "a calculated one from the Alexandria database"}, "ground_state": {"method": "r²SCAN", "program": "dft", "energy_above_hull_meV_per_atom": 40, "magnetic_order": "none"}, "notes_on_the_results": {"notes": ["The plasma frequency is 4.89 eV in the ab plane and 3.35 along c, with a root mean square of 4.44. On their own k-mesh, these sums have 0.58 states per eV and atom at the Fermi level.", "The resistivity times λ is 11.3 × 10⁻¹⁶ Ω m² in the ab plane and 22.2 along c, with a harmonic mean of 13.5."]}, "run_times": {"this_property": ["r²SCAN single point with band energies (10 atoms, 256 k-points, bands at 56 k-points): 29 s on 4 vCPUs (Intel Xeon).", "r²SCAN single point with band energies, 4 runs (10 atoms, 256 k-points): from 9 s (bands at 120 k-points) to 23 s (bands at 320 k-points) on 16 vCPUs (AMD EPYC), summing to 67 s.", "BoltzTraP2, band interpolation and Boltzmann transport, 3 runs (10 atoms, 9 bands): from 5 s (56 irreducible k-points) to 7 s (120 irreducible k-points) on 4 vCPUs (AMD EPYC), summing to 18 s.", "Together these used 21 vCPU-minutes."]}}